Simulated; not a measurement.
{"material": "amorphous SiO₂/largely crystalline HfO₂ with an oxide layer of 50% Al and 50% Ca", "family": "dipole layers between amorphous silica and largely crystalline hafnia", "design": {"dopant": "Ca", "codopant": "Al", "share": 50}, "added_cations_1e14_per_cm2": {"Al": 3.63, "Ca": 3.63}, "method": "Learned potentials made this structure. NEP89 quenched the two films, and PET-MAD relaxed them, and then, with every mass set to 25 u, melted the middle of the stack at 5000 K, held it at 3200 K for 4.5 ps, cooled it to 1400 K in 9 ps and then to 100 K, and relaxed it. r²SCAN at 500 eV (PAW, Γ point, dipole correction) then relaxed it for up to 12 steps, towards 0.12 eV/Å. Atoms tagged 0 stayed where the potentials put them, and those tagged 2 moved as one body. The undoped stacks' and crystalline oxides' values were calculated beforehand in the DFT code, with the same PAW files. A threshold shift is the vacuum step of a blank, which is the same stack with a layer of HfO₂, less this stack's.", "check_against_measurements": "This method missed its check: for six elements, differences between mean shifts were 0.32 V off, where 0.25 was allowed and predicting no change gives 0.44. That supports a large change's direction, and not its size. The other quantities are unchecked. Measured with Al alone, in other stacks: +40 mV for each 10¹⁴/cm² (Suarez-Segovia et al., IEEE Electron Device Letters), and +0.12 V for 0.56 nm of its oxide (Zheng et al., IEEE Transactions on Electron Devices, 2022). No measured shift was compared for Ca.", "limits": "There is no silicon channel, gate metal or fixed charge, and the layer was put at the interface by hand. The potentials have no explicit long-range electrostatics. PET-MAD's energies favour large dipoles more than r²SCAN's do, so it probably exaggerates differences between layers. The slab's free faces can set its gap. The melt's height is fixed by an assumed volume for each oxide, which the added thickness mostly repeats.", "note": "This is one small glass. Its step scatters from glass to glass by 0.6 to 1.2 V, depending on the layer, so only the mean of many is a prediction. A state's shares are as the DFT code divides it among the atoms, and another division would give other shares.", "zero_of_the_shifts": "The blank only adds HfO₂ to HfO₂, which should shift nothing, yet its vacuum step lies 0.26 ± 0.05 V from that of the stack with no layer, for an unknown cause. So the zero of these shifts is unsure by about that much, and those from the blank were mostly more negative than the measured ones.", "threshold_shift_of_all_cells_V": {"mean": -0.407, "standard_error": 0.08, "cells": 128, "mean_from_the_stack_with_no_layer": -0.143}, "r2SCAN": {"vacuum_step_hafnia_less_silica_eV": -0.509, "slab_gap_eV": 4.434, "highest_filled_state_shares": {"O": 0.96, "Si": 0.0, "Hf": 0.04, "Ca": 0.0, "Al": 0.0}, "lowest_empty_state_shares": {"O": 0.42, "Si": 0.02, "Hf": 0.55, "Ca": 0.0, "Al": 0.0}, "threshold_shift_V": -0.457, "largest_force_left_eV_per_angstrom": 0.091, "dopants": {"Al": {"effective_coordination_number": 4.13, "oxygen_bond_angstrom": 1.781, "share_of_its_oxygens_on_Si": 0.47, "share_of_its_oxygens_on_Hf": 0.6}, "Ca": {"effective_coordination_number": 4.03, "oxygen_bond_angstrom": 2.291, "share_of_its_oxygens_on_Si": 0.76, "share_of_its_oxygens_on_Hf": 0.41}}, "Si_O_Si_bridges": 41, "oxygens_on_one_Si": 14, "O_O_bonds": 0}, "HSE06_on_that_structure": {"vacuum_step_hafnia_less_silica_eV": -0.629, "slab_gap_eV": 5.45}, "structure_from_the_learned_potentials": {"cell_angstrom": [10.5, 10.5, 29.0], "elements": "O Si Si Si O O O Si O O O O O O O Si O O Si Si O O Si O O Si O O Si O Si O Si O Si O O O Si O O O O O Si Si O O O Si O O O O Si O O Si O O O O O Si O Si O Si Si Si O O O O Hf O O O Hf Hf O Hf O Hf Hf O O Hf O O O O Hf O O O O Hf Hf O O O Hf O O Hf O O O O Hf O Hf Hf O O Hf Hf Hf O O O O O O O O O Hf O O Hf Hf Hf Hf O O O O Hf O O O O Ca O Ca O O Al Al Al O Ca O Ca O O O O O Al", "tags": "000101011001010100111011011100010111100000010000100101010111101011000101121212111112222212121112122222221121222112121211212212111121221211222111111111111111111111", "positions_angstrom": [[7.743, 0.365, 5.805], [9.655, 6.299, 8.424], [7.18, 1.645, 6.68], [5.674, 6.401, 11.236], [1.966, 5.513, 6.007], [2.661, 4.029, 9.855], [10.245, 7.582, 7.639], [2.283, 9.233, 10.526], [3.216, 9.53, 15.687], [6.762, 8.245, 5.611], [7.498, 1.3, 8.258], [2.068, 1.765, 11.233], [8.402, 5.485, 7.774], [5.867, 10.055, 12.552], [0.429, 5.288, 8.346], [8.414, 4.456, 13.818], [3.124, 0.401, 7.032], [3.268, 7.054, 7.77], [1.727, 9.327, 16.243], [9.717, 3.084, 11.703], [2.325, 6.121, 13.228], [9.973, 4.476, 6.054], [2.368, 7.704, 12.851], [4.118, 2.748, 18.065], [5.882, 6.712, 7.598], [8.495, 5.49, 11.028], [6.424, 7.806, 11.498], [7.272, 10.03, 10.332], [1.796, 0.036, 7.902], [5.55, 1.588, 6.481], [4.544, 6.226, 8.356], [2.148, 7.735, 11.163], [3.195, 3.532, 8.448], [9.355, 6.52, 10.03], [1.863, 2.664, 12.568], [8.85, 3.037, 13.057], [9.459, 6.095, 17.532], [1.057, 1.199, 8.796], [6.973, 10.341, 8.807], [4.412, 6.795, 5.472], [4.245, 4.676, 7.974], [9.366, 8.758, 5.62], [4.045, 2.17, 8.557], [1.06, 8.341, 13.504], [7.913, 9.271, 6.2], [8.308, 4.665, 6.376], [7.144, 5.593, 5.573], [2.264, 9.379, 8.947], [9.951, 1.622, 11.028], [2.872, 6.86, 6.192], [5.365, 10.351, 8.449], [4.674, 6.518, 9.94], [7.734, 9.245, 7.849], [3.769, 8.448, 13.142], [6.051, 6.814, 5.986], [0.903, 10.035, 10.963], [7.751, 3.126, 6.35], [7.084, 9.273, 11.788], [9.317, 4.788, 15.147], [3.615, 9.933, 11.082], [8.922, 5.624, 12.624], [1.903, 3.441, 7.436], [6.926, 5.45, 10.772], [0.908, 4.65, 6.913], [9.078, 4.035, 10.569], [4.273, 9.92, 12.578], [0.64, 10.018, 6.931], [0.274, 8.526, 6.439], [4.538, 0.976, 7.599], [0.867, 1.094, 10.411], [1.712, 7.989, 5.802], [8.424, 9.291, 12.61], [6.768, 5.857, 17.96], [2.192, 5.876, 21.707], [8.012, 2.509, 19.576], [10.165, 2.381, 21.501], [3.999, 4.834, 15.264], [2.193, 9.377, 21.71], [2.734, 2.239, 19.543], [2.487, 5.893, 19.411], [4.012, 0.632, 19.508], [8.127, 5.755, 19.301], [8.957, 7.656, 19.501], [3.659, 9.375, 23.108], [6.323, 0.632, 22.006], [7.438, 2.384, 21.708], [4.911, 5.882, 21.523], [6.323, 7.63, 22.006], [6.945, 4.183, 20.026], [4.954, 0.629, 23.48], [1.677, 9.571, 17.908], [7.769, 4.132, 23.524], [7.943, 9.483, 19.266], [2.071, 4.085, 20.059], [10.036, 2.146, 16.537], [7.436, 9.382, 21.711], [0.807, 0.119, 15.803], [3.659, 2.375, 23.108], [8.916, 2.381, 23.088], [10.208, 7.631, 23.455], [7.767, 0.634, 23.523], [10.164, 5.88, 21.5], [3.658, 5.876, 23.105], [4.91, 9.381, 21.524], [6.527, 7.777, 19.838], [0.181, 0.732, 17.991], [2.511, 7.625, 23.524], [6.699, 0.704, 19.902], [2.511, 4.126, 23.523], [4.954, 7.627, 23.481], [1.079, 0.626, 21.988], [3.961, 5.536, 18.068], [10.463, 7.719, 18.102], [1.079, 4.126, 21.986], [1.445, 0.593, 19.858], [2.51, 0.625, 23.528], [2.993, 3.967, 16.742], [8.916, 5.88, 23.088], [10.25, 4.205, 17.04], [5.196, 0.517, 16.169], [10.209, 4.127, 23.456], [9.515, 9.437, 17.797], [10.206, 0.63, 23.456], [4.954, 4.129, 23.482], [6.709, 9.796, 17.74], [4.912, 2.382, 21.525], [3.694, 7.479, 19.843], [5.554, 7.606, 16.386], [3.012, 9.392, 19.554], [1.447, 5.277, 17.711], [2.193, 2.374, 21.71], [5.228, 7.144, 18.418], [1.078, 7.627, 21.986], [8.914, 9.38, 23.088], [5.562, 1.155, 18.148], [7.438, 5.881, 21.709], [9.284, 3.959, 18.881], [4.314, 9.033, 18.074], [7.769, 7.63, 23.522], [6.323, 4.131, 22.006], [10.164, 9.38, 21.501], [1.442, 2.454, 18.047], [9.185, 0.842, 19.287], [4.874, 5.806, 12.47], [1.472, 5.478, 10.637], [0.98, 7.88, 16.207], [0.424, 6.355, 14.58], [0.679, 3.765, 12.051], [1.212, 7.532, 19.697], [5.288, 9.285, 16.614], [3.739, 0.699, 15.196], [3.745, 4.996, 13.51], [7.009, 2.407, 17.908], [10.289, 10.173, 13.196], [6.889, 4.529, 14.099], [6.121, 5.513, 15.826], [3.716, 0.602, 13.484], [3.129, 3.477, 12.996], [1.0, 1.78, 13.648], [2.819, 2.036, 15.773], [1.236, 3.913, 15.613], [1.039, 2.037, 15.413]]}, "structure_after_r2SCAN": {"cell_angstrom": [10.5, 10.5, 29.0], "elements": "O Si Si Si O O O Si O O O O O O O Si O O Si Si O O Si O O Si O O Si O Si O Si O Si O O O Si O O O O O Si Si O O O Si O O O O Si O O Si O O O O O Si O Si O Si Si Si O O O O Hf O O O Hf Hf O Hf O Hf Hf O O Hf O O O O Hf O O O O Hf Hf O O O Hf O O Hf O O O O Hf O Hf Hf O O Hf Hf Hf O O O O O O O O O Hf O O Hf Hf Hf Hf O O O O Hf O O O O Ca O Ca O O Al Al Al O Ca O Ca O O O O O Al", "tags": "000101011001010100111011011100010111100000010000100101010111101011000101121212111112222212121112122222221121222112121211212212111121221211222111111111111111111111", "positions_angstrom": [[7.743, 0.365, 5.805], [9.655, 6.299, 8.424], [7.18, 1.645, 6.68], [5.646, 6.489, 11.224], [1.966, 5.513, 6.007], [2.66, 4.06, 9.838], [10.245, 7.582, 7.639], [2.292, 9.309, 10.53], [2.977, 9.735, 15.584], [6.762, 8.245, 5.611], [7.498, 1.3, 8.258], [2.057, 1.861, 11.196], [8.402, 5.485, 7.774], [5.847, 10.172, 12.547], [0.429, 5.288, 8.346], [8.332, 4.574, 13.78], [3.124, 0.401, 7.032], [3.268, 7.054, 7.77], [1.493, 9.535, 16.148], [9.688, 3.17, 11.689], [2.304, 6.242, 13.24], [9.973, 4.476, 6.054], [2.356, 7.825, 12.865], [3.881, 2.969, 18.014], [5.882, 6.712, 7.598], [8.459, 5.552, 11.002], [6.371, 7.898, 11.502], [7.273, 10.065, 10.332], [1.796, 0.036, 7.902], [5.55, 1.588, 6.481], [4.544, 6.226, 8.356], [2.167, 7.823, 11.178], [3.195, 3.532, 8.448], [9.354, 6.557, 10.014], [1.835, 2.786, 12.506], [8.846, 3.154, 13.064], [9.26, 6.285, 17.491], [1.057, 1.199, 8.796], [6.973, 10.341, 8.807], [4.412, 6.795, 5.472], [4.245, 4.676, 7.974], [9.366, 8.758, 5.62], [4.045, 2.17, 8.557], [1.036, 8.462, 13.481], [7.913, 9.271, 6.2], [8.308, 4.665, 6.376], [7.144, 5.593, 5.573], [2.264, 9.379, 8.947], [9.942, 1.704, 11.019], [2.872, 6.86, 6.192], [5.365, 10.351, 8.449], [4.642, 6.567, 9.927], [7.734, 9.245, 7.849], [3.75, 8.587, 13.148], [6.051, 6.814, 5.986], [0.914, 10.109, 10.972], [7.751, 3.126, 6.35], [7.05, 9.352, 11.802], [9.166, 4.982, 15.125], [3.626, 10.025, 11.049], [8.879, 5.716, 12.587], [1.903, 3.441, 7.436], [6.892, 5.55, 10.734], [0.908, 4.65, 6.913], [8.989, 4.077, 10.553], [4.252, 10.052, 12.559], [0.64, 10.018, 6.931], [0.274, 8.526, 6.439], [4.538, 0.976, 7.599], [0.855, 1.159, 10.41], [1.712, 7.989, 5.802], [8.385, 9.368, 12.628], [6.566, 6.108, 17.865], [1.925, 6.121, 21.599], [7.733, 2.737, 19.47], [9.898, 2.626, 21.393], [3.947, 4.976, 15.239], [1.926, 9.622, 21.602], [2.468, 2.475, 19.456], [2.272, 6.136, 19.328], [3.745, 0.862, 19.428], [7.916, 5.971, 19.208], [8.714, 7.888, 19.413], [3.391, 9.62, 23.0], [6.056, 0.877, 21.898], [7.171, 2.628, 21.6], [4.643, 6.126, 21.415], [6.056, 7.875, 21.898], [6.706, 4.426, 19.92], [4.686, 0.874, 23.372], [1.444, 9.821, 17.799], [7.502, 4.377, 23.416], [7.704, 9.714, 19.17], [1.83, 4.33, 19.956], [9.851, 2.362, 16.414], [7.168, 9.627, 21.603], [0.564, 0.306, 15.672], [3.391, 2.62, 23.0], [8.648, 2.625, 22.98], [9.94, 7.876, 23.347], [7.5, 0.878, 23.415], [9.897, 6.125, 21.392], [3.39, 6.12, 22.997], [4.643, 9.626, 21.416], [6.271, 8.032, 19.741], [-0.068, 0.958, 17.884], [2.243, 7.87, 23.416], [6.439, 0.93, 19.797], [2.243, 4.37, 23.415], [4.687, 7.872, 23.373], [0.811, 0.871, 21.88], [3.756, 5.748, 18.012], [10.217, 7.947, 18.023], [0.811, 4.37, 21.878], [1.175, 0.841, 19.742], [2.243, 0.87, 23.42], [2.833, 4.188, 16.684], [8.648, 6.124, 22.98], [10.097, 4.4, 17.016], [4.982, 0.718, 16.083], [9.942, 4.372, 23.348], [9.279, 9.665, 17.709], [9.939, 0.875, 23.348], [4.687, 4.374, 23.374], [6.49, 9.995, 17.644], [4.644, 2.627, 21.417], [3.474, 7.722, 19.737], [5.332, 7.819, 16.283], [2.775, 9.614, 19.456], [1.266, 5.524, 17.61], [1.926, 2.619, 21.602], [5.007, 7.37, 18.312], [0.811, 7.872, 21.878], [8.647, 9.625, 22.98], [5.298, 1.357, 18.06], [7.17, 6.126, 21.601], [9.044, 4.147, 18.792], [4.084, 9.275, 17.97], [7.501, 7.875, 23.414], [6.056, 4.376, 21.898], [9.896, 9.625, 21.393], [1.186, 2.748, 17.954], [8.931, 1.088, 19.162], [4.829, 5.917, 12.454], [1.572, 5.583, 10.637], [0.745, 8.088, 16.138], [0.362, 6.458, 14.554], [0.654, 3.88, 11.966], [0.989, 7.785, 19.596], [5.082, 9.497, 16.522], [3.534, 0.89, 15.11], [3.711, 5.105, 13.495], [6.726, 2.625, 17.807], [10.235, 10.28, 13.231], [6.796, 4.649, 13.999], [6.069, 5.766, 15.706], [3.654, 0.755, 13.407], [3.094, 3.602, 12.948], [0.94, 1.931, 13.576], [2.626, 2.215, 15.73], [1.086, 4.132, 15.518], [0.862, 2.262, 15.33]]}, "run_times": ["melt and quench of 2 cells with the learned potential PET-MAD, 64 runs (162 atoms): 1,917 to 4,628 s each on 4 vCPUs (AMD EPYC, Intel Xeon).", "r²SCAN relaxation, 128 runs (162 atoms): 103 to 1,247 s each on 16 vCPUs (AMD EPYC, Intel Xeon).", "HSE06 single point, 4 runs (162 atoms): 404 to 486 s each on 16 vCPUs (AMD EPYC)."]}